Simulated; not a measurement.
{"property": "binding of a point defect to a dislocation", "host": "CdTe", "host_structure": "zinc-blende", "dislocation": "perfect screw dislocation", "burgers_vector": "1/2⟨110⟩, 4.64 Å long", "line": "⟨110⟩", "form": "shuffle set, in the middle of a six-membered ring (rings as seen along the line)", "defect": "Mg in place of Cd", "series": ["Substitutes for Cd, and its vacancy, at the perfect screw dislocation (shuffle set) in CdTe, by defect", "Mg in place of Cd at the dislocations of CdTe, by dislocation"], "definition": "The defect's energy in the perfect crystal less that at its best place found at the core, each over the same cell without it, so that a positive value means attraction. The defect is defined by the atoms added and removed, and may take any shape. The main value has the Fermi level at the middle of each method's own gap, and on each side the charge that HSE06 makes stable there, among those found. The cores' own bands keep their filling.", "cell": "A periodic cell of 576 atoms, 18.5 Å long along the line, has two straight dislocations of opposite sign. Each lies 23 Å from the nearest other, and the cell was strained to cancel its mean stress, except along the line. They were begun undissociated, and the cell is too small for widely split partials. One dislocation takes the defect.", "method": "Plane-wave PAW DFT in our DFT code, at 0 K, with no vibrations or spin–orbit coupling. Every run has a cutoff of 330 eV (the middle of its fade, and below the program's default for many elements), with our DFT code's larger frozen core for Cd and Te, and Gaussian smearing of 0.01 eV. r²SCAN relaxed the structures, at its own lattice. The values in HSE06 and a dielectric-dependent r²SCAN hybrid (13.3% exact exchange, which is 1/ε∞ in r²SCAN) are single points on those. Each supercell's energy follows our DFT code's search for lower electronic states, magnetic ones included. The reference is a perfect supercell of 576 atoms with the same length along the line. Forces are under 0.02 eV/Å, at the k-point (¼, ¼, ¼). Charged cells have Kumagai and Oba's correction, with r²SCAN's static permittivity (a mean of 10.7), and the two cells are aligned by the potential at the atoms farthest from the cores. A charge counts only where our own test finds its carriers bound to the defect, and not spread through the cell or along a core. A carrier that only a hybrid's own relaxation would trap is missed.", "search": "At the core the learned potential PET-MAD made 57 relaxations, from unlike sites and from random leaps. At each charge of the main search another learned potential relaxed 36 starts. DFT relaxed 15 structures: the lowest of those and some sites picked for their strain or bonding, and at other charges its own lowest and some with a bond opened. The perfect crystal was searched likewise, with 4 in DFT.", "known_errors": "This kind of calculation missed its small check against measurements. In Si, r²SCAN binds neutral O 44% and neutral B 90% more strongly than measured, and neutral Au 53% more weakly, though measurements average over sites. A weaker check of sites, mostly against images of nitride alloys, passed with 9 of 10: in eight cases in GaN, AlN and diamond (four from one experiment) r²SCAN puts the solute on the observed side of the core, as its size alone would, and in GaN it picks the dislocation that gathers more Al, but not the one that gathers more Mg. Binding energies in other hosts, and the charge levels, are unchecked. In 15 repeats, a cell with 1.8 times the atoms changed r²SCAN's binding by 0.025 eV (3%) on average, and by up to 0.08 eV (20%) for a charged dopant in GaAs. In 5, a longer line changed it by 0.016 eV (1%) on average. In 29 random cases, two searches from different seeds, one twice as wide and neither with exchanges of atoms, gave main values within 0.05 eV in 25. For a vacancy and an interstitial in SiC they differed by 0.6 and 0.7 eV (19 and 66%). In 6 cases the energy at some charge differed by over 0.1 eV, so the other charges and the levels are less sure. On 67 bindings in 14 semiconductors, r²SCAN in VASP differed by 0.024 eV (2%) on average, and at most by 0.18 eV (43%), for Cu in InP. That leaves out five in which VASP ended in another spin state, and those in which it gave no value. In 58 tests of r²SCAN, PBEsol and RPBE on small cells, these settings gave forces within 0.5% of those at 600 eV with the default cores.", "doubts": ["Some of these results are doubtful; see the notes after them."], "charge": {"at_the_core": 0, "in_the_perfect_crystal": 0}, "binding_energy_eV": {"r²SCAN": 0.01, "HSE06": 0.02, "dielectric-dependent r²SCAN hybrid": 0.01}, "agreement": "At least one is within 0.03 eV of zero, so the sign is unsure. They span 0.01 eV, or 75% of their mean size.", "by_charge": {"+2": {"r²SCAN at the core": "leaves holes in a band", "r²SCAN in the perfect crystal": "leaves holes in a band"}, "0": {"r²SCAN at the core": "4 Te at 2.80–2.82 Å, 0.0 μB", "r²SCAN in the perfect crystal": "4 Te at 2.80 Å, 0.0 μB", "binding_eV": {"r²SCAN": 0.01, "HSE06": 0.02}}, "−2": {"r²SCAN at the core": "leaves electrons in a band", "r²SCAN in the perfect crystal": "leaves electrons in a band"}}, "charge_levels": {"about": "Transitions between the charges that count, in eV above the perfect crystal's valence edge, so with no shallow, hydrogen-like ones. HSE06 has only the charges that r²SCAN makes stable, or nearly so, in or near its gap, at the core or in the crystal. The core's are given only within the window in which the clean core stays neutral, as judged by the clean array's bands and by opening a bond to trap two carriers. Here it's narrowed by a deeper trap, which separate runs found by relaxing a guest's charged form without the guest.", "r²SCAN": {"crystal's_gap": 1.17, "in_the_perfect_crystal": "none found", "window": [0.12, 1.07], "at_the_core": "none found", "binding_eV_with_the_Fermi_level_at_the_window's_ends": [0.01, 0.01]}, "HSE06": {"crystal's_gap": 1.52, "in_the_perfect_crystal": "none found", "window": [0.25, 1.41], "at_the_core": "none found", "binding_eV_with_the_Fermi_level_at_the_window's_ends": [0.02, 0.02]}}, "by_place": {"about": "r²SCAN's binding at each unlike place that it relaxed, with the charge 0 there and in the perfect crystal.", "columns": ["x from the core's middle (Å)", "y", "the clean site's volume (% over the crystal's)", "nearest atoms", "binding (eV)"], "rows": [[-4.2, 2.9, -2.5, "4 Te at 2.80–2.82 Å", 0.01], [-2.6, -0.8, -0.9, "4 Te at 2.76–2.99 Å", 0.01], [-0.2, 2.8, -0.3, "4 Te at 2.76–2.98 Å", 0.0], [12.2, -8.5, -0.1, "4 Te at 2.79–2.81 Å", 0.0, "between the dislocations"], [-5.2, -4.6, 0.6, "4 Te at 2.78–2.84 Å", 0.0], [1.3, -0.9, -0.9, "4 Te at 2.86–2.90 Å", -0.01]]}, "structures_in_r²SCAN": {"about": "Of the main states. Atoms are given in Å from the guest, with z along the line, and at the core y normal to {111}. The crystal's nearest neighbours are 2.84 Å apart. A Löwdin charge depends on its basis, and suits only a comparison of the two places.", "clean_core": {"period_ang": 4.64, "in_9.27_ang_of_line": {"rings_of_3_4_5_or_7_atoms": {}, "atoms_without_their_four_usual_neighbours": {}}, "shortest_and_longest_bonds_ang": {"Cd–Te": [2.8, 3.01]}, "least_and_greatest_bond_angle_deg": [89, 134]}, "at_the_core": {"ang_from_the_core's_middle": 5.1, "clean_site's_Voronoi_volume_percent_over_the_crystal's": -2.5, "clean_site's_neighbours": {"Te": 4}, "electron's_potential_energy_at_the_clean_site_over_the_far_atoms'_eV": 0.01, "nearest_atoms": "4 Te at 2.80–2.82 Å", "ang_off_its_site": 0.02, "host_atoms_that_moved_over_0.3_bonds": 0, "Lowdin_charge_e": 1.36, "moment_added_to_the_cell_muB": 0.0, "atoms": ["Mg 0.00 0.00 0.00", "Te -2.62 -0.95 0.25", "Te -0.03 2.79 -0.26", "Te 1.35 -0.93 -2.29", "Te 1.33 -0.97 2.29", "Cd 1.51 -3.68 -1.35", "Cd 3.96 -0.12 1.42", "Cd -1.38 3.75 2.06", "Cd -4.00 -0.01 -2.07", "Cd -2.49 -3.74 0.85", "Cd 2.63 3.69 -0.75", "Cd -0.02 0.00 4.62", "Cd -0.01 0.01 -4.63", "Cd -4.01 -0.01 2.54", "Cd -1.38 3.77 -2.56", "Te -1.13 -4.71 -1.43", "Te 4.00 2.72 1.53"]}, "in_the_perfect_crystal": {"nearest_atoms": "4 Te at 2.80 Å", "ang_off_its_site": 0.0, "host_atoms_that_moved_over_0.3_bonds": 0, "Lowdin_charge_e": 1.36, "moment_added_to_the_cell_muB": 0.0, "relaxation_volume_from_the_cell's_pressure_ang3": -3.0, "atoms": ["Mg 0.00 0.00 0.00", "Te 0.00 2.80 0.00", "Te -2.64 -0.93 0.00", "Te 1.32 -0.93 -2.29", "Te 1.32 -0.93 2.29", "Cd 4.00 0.00 -2.32", "Cd 1.34 -3.78 -2.32", "Cd 4.00 0.00 2.32", "Cd -1.33 3.78 -2.31", "Cd 2.67 3.78 0.00", "Cd 1.34 -3.78 2.32", "Cd -1.33 3.78 2.31", "Cd -2.68 -3.78 0.00", "Cd -4.01 0.00 -2.31", "Cd -4.01 0.00 2.31", "Cd 0.00 0.00 -4.63", "Cd 0.00 0.00 4.63"]}}, "notes_on_the_results": {"doubts": ["The defect is hardly bound or is repelled, so the value is only that of the best place tried, 5 Å from the core's middle, and would tend to zero farther out."]}, "run_times": ["r²SCAN relaxation of the host alone in the dipole's cell, with a search for lower electronic states, in our DFT code (576 atoms): 68 s on one H100.", "a search of a defect's sites and shapes, with the learned potential PET-MAD, 2 runs (576 atoms): 111 to 233 s each on 16 vCPUs (AMD EPYC 9755, Intel Xeon).", "r²SCAN relaxation of the defect in the dipole's cell, with a search for lower electronic states, in our DFT code, 15 runs (576 atoms): 69 to 111 s each on one H100.", "relaxations with a learned potential, and not DFT, 6 runs (576 atoms): 4 to 10 s each on one shared H100.", "HSE06 single point of the defect in the dipole's cell, with a search for lower electronic states, in our DFT code, 2 runs (576 atoms): 175 to 198 s each on one H100.", "HSE06 single point of the host alone in the dipole's cell, with a search for lower electronic states, in our DFT code (576 atoms): 155 s on one H100.", "r²SCAN relaxation of carriers that the clean core traps, in the dipole's cell, with a search for lower electronic states, in our DFT code (576 atoms): 76 s on one H100.", "r²SCAN relaxation of carriers that the clean core traps, in the dipole's cell, with a search for lower electronic states, in our DFT code (576 atoms): 81 s on one H200.", "dielectric-dependent r²SCAN hybrid single point of the defect in the dipole's cell, with a search for lower electronic states, in our DFT code (576 atoms): 251 s on one H100.", "dielectric-dependent r²SCAN hybrid single point of the host alone in the dipole's cell, with a search for lower electronic states, in our DFT code (576 atoms): 225 s on one H100.", "r²SCAN relaxation of the host alone in the perfect supercell, with a search for lower electronic states, in our DFT code (576 atoms): 61 s on one H100.", "r²SCAN relaxation of the defect in the perfect supercell, with a search for lower electronic states, in our DFT code, 4 runs (576 atoms): 66 to 83 s each on one H200.", "HSE06 single point of the defect in the perfect supercell, with a search for lower electronic states, in our DFT code (576 atoms): 158 s on one H200.", "HSE06 single point of the host alone in the perfect supercell, with a search for lower electronic states, in our DFT code (576 atoms): 135 s on one H200.", "dielectric-dependent r²SCAN hybrid single point of the defect in the perfect supercell, with a search for lower electronic states, in our DFT code (576 atoms): 237 s on one H200.", "dielectric-dependent r²SCAN hybrid single point of the host alone in the perfect supercell, with a search for lower electronic states, in our DFT code (576 atoms): 201 s on one H200."]}